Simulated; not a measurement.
{"formula": "Bi2PdAuO6", "space_group": "P2_1/c", "property": "Mössbauer parameters", "of": {"nucleus": "197Au"}, "method": {"name": "r²SCAN", "program": "dft", "known_error": "Those of linear gold(I) were 11 to 38% too small, and those of square-planar gold(III) up to 1.9 mm/s off, most of all where the measured one is near zero. These runs use the DFT code's usual PAW data, as the ground state did."}, "notes": ["The hyperfine field rests on the calculated magnetic order, leaves out its orbital and dipolar parts, which can be as large, and isn't given as a value. It has hardly been tested at this nucleus, and may be several times off.", "Spin–orbit coupling is left out, which can move the gradients at and beside Bi and Au. In our tests it moved some heavy elements' by next to nothing, and Bi's in Bi₂Se₃ by over half.", "The gradients are those of the magnetic state, whose order, uneven filling of the orbitals or slight distortion can give a site a gradient or an asymmetry that the structure's symmetry forbids.", "Where the asymmetry is near 1, the signs and Vzz's axis say little.", "The remaining notes are on the crystal's structure and ground state.", "r²SCAN can choose the wrong magnetic order, or give one to a crystal that really has none."], "caution": "The crystal's structure or ground state is in some doubt; see the notes after the results.", "values": {"sites": {"Au": {"isomer_shift_mm_per_s": null, "quadrupole_splitting_mm_per_s": -1.44, "Vzz_1e21_V_per_m2": -12.2, "asymmetry": 0.86, "Vzz_axis": "at 35° to its shortest bond (to O)", "contact_hyperfine_field_T": null}}}, "structure": {"cell": {"a": 5.528, "b": 5.502, "c": 10.871, "beta": 119.91}, "sites": [["Bi", "4e", 0.2894, 0.0419, 0.7886], ["Pd", "2a", 0, 0, 0], ["Au", "2d", 0.5, 0, 0.5], ["O", "4e", 0.0866, 0.1044, 0.1946], ["O", "4e", 0.3273, 0.7065, 0.0924], ["O", "4e", 0.3228, 0.1798, -0.0035]], "relaxed_in": "r²SCAN", "starting_structure": "a calculated one from the Alexandria database"}, "ground_state": {"method": "r²SCAN", "program": "dft", "energy_above_hull_meV_per_atom": 114, "magnetic_order": "antiferromagnetic"}, "notes_on_the_results": {"notes": ["The parameters are for atoms at rest. Velocities are for the γ ray of 77.3 keV. The splitting has the sign of eQVzz, for the ground level's tabulated quadrupole moment Q of +547 mb (Stone, IAEA, INDC(NDS)-0833, 2021).", "At Au the isomer shift comes out as +0.67 mm/s.", "At Au the calculation gives a contact hyperfine field of size 6.5 T.", "By Löwdin's projections in the DFT code, Au's d orbitals hold 9.06 electrons, and dxy + dx²−y² − (dxz + dyz)/2 − dz² is +0.35, with z along the axis of Vzz. These counts move charge from anions to cations, so they compare only between sites with like neighbours, and to about 0.03 electron. A positive imbalance makes Vzz more positive, but uneven p orbitals, which aren't counted, often outweigh it.", "The isomer shift is against a source in Pt, from the density at the nucleus by a straight line that is fitted to the measured shifts of 12 sites. It misses those by nearly a fifth of their range, so the shift isn't given as a value.", "The remaining notes are on the crystal's structure and ground state.", "The ground state's band edges weren't searched for again with spin–orbit coupling, so its gap with that may be too wide.", "Without a U, the gap in r²SCAN of a compound with moments on an open d shell can be several times too narrow."]}, "run_times": {"this_property": ["r²SCAN single point with electric field gradients (40 atoms, 189 k-points, spin-polarised): 5.5 min on 16 vCPUs (Intel Xeon).", "r²SCAN single point (40 atoms, 189 k-points, spin-polarised): 3.6 min on 16 vCPUs (AMD EPYC).", "Together these used 2.4 vCPU-hours."]}}